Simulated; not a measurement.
{"formula": "Sc2Co2Ni15", "space_group": "R-3m", "property": "electric field gradients and quadrupole couplings", "method": {"name": "r²SCAN", "program": "our DFT code", "known_error": "In our tests on 74 crystals, none a known magnet or with a U, 83 quadrupole couplings lay typically 10% from the measured ones, but small ones can be far off, and in four salts with nearly degenerate d orbitals Fe's Mössbauer splittings were mostly 1.6 to 3 times too large."}, "notes": ["The gradients are for atoms at rest. Vzz is the tensor's principal value of largest size. A coupling is the size of eQVzz/h, for the isotope's tabulated quadrupole moment Q (Stone, IAEA, INDC(NDS)-0833, 2021). A site's number counts its element's sites in the structure's order.", "The gradients are those of the magnetic state, whose order, uneven filling of the orbitals or slight distortion can give a site a gradient or an asymmetry that the structure's symmetry forbids. Where it makes a site's atoms differ, the largest is given. An NQR line leaves out the hyperfine field of that order, which would split it.", "The remaining notes are on the crystal's structure and ground state.", "r²SCAN puts the magnetic metals Cr, Fe and Co too low in energy beside many of their compounds, so one that has been made can seem unstable, most of all where that element is among its competing phases.", "r²SCAN can give a metal moments that are too large, or that the real one lacks, and can choose the wrong order."], "caution": "Some of these results are doubtful; see the notes after them.", "structure": {"cell": {"a": 8.089, "c": 11.891}, "sites": [["Sc", "6c", 0, 0, 0.3389], ["Co", "6c", 0, 0, 0.0969], ["Ni", "9d", 0.5, 0, 0.5], ["Ni", "18f", 0.3023, 0, 0], ["Ni", "18h", 0.1657, 0.8343, 0.4886]], "relaxed_in": "r²SCAN", "starting_structure": "a calculated one from the Alexandria database"}, "values": {"sites": {"Sc": {"Vzz_1e21_V_per_m2": 1.8, "asymmetry": 0.0, "Vzz_axis": "along c (towards a neighbouring Co)", "isotope": "45Sc", "quadrupole_coupling_size_MHz": 9.59, "highest_NQR_line_MHz": 2.06}, "Co": {"Vzz_1e21_V_per_m2": 0.63, "asymmetry": 0.0, "isotope": "59Co", "quadrupole_coupling_size_MHz": 6.38, "highest_NQR_line_MHz": 1.37}, "Ni1": {"Vzz_1e21_V_per_m2": 0.95, "asymmetry": 0.23, "isotope": "61Ni", "quadrupole_coupling_size_MHz": 3.74, "highest_NQR_line_MHz": 1.88}, "Ni2": {"Vzz_1e21_V_per_m2": -0.6, "asymmetry": 0.03, "isotope": "61Ni", "quadrupole_coupling_size_MHz": 2.36, "highest_NQR_line_MHz": 1.18}, "Ni3": {"Vzz_1e21_V_per_m2": -1.69, "asymmetry": 0.12, "isotope": "61Ni", "quadrupole_coupling_size_MHz": 6.62, "highest_NQR_line_MHz": 3.32}}}, "ground_state": {"method": "r²SCAN", "program": "our DFT code", "energy_above_hull_meV_per_atom": 46, "magnetic_order": "ferromagnetic"}, "notes_on_the_results": {"notes": ["The gradient at Ni1, Ni2 and Ni3 is less sure than the known error says. In our repeats of gradients over 0.3 × 10²¹ V/m² that passed our other checks, our DFT code's and VASP's sizes differed by over a quarter at 17 of 48 sites of Ni and 12 of 44 of Ir, against 4% of all others.", "At Co, Ni1, Ni2 and Ni3, a coarser mesh of k-points may change the gradient by up to a quarter, or by 0.04 × 10²¹ V/m² where it is small."]}, "run_times": {"this_property": ["Our DFT code, r²SCAN single point with electric field gradients, 2 runs (19 atoms, spin-polarised): 66 s (500 k-points) and 2.4 min (832 k-points) on 16 vCPUs (Intel Xeon)."]}}